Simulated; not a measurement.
{"formula": "CuBSeS", "space_group": "I2_12_12_1", "property": "electronic permittivity and Born charges", "method": {"name": "HSE06 perturbation theory, with the ions held, on the structure from r²SCAN", "program": "dft", "known_error": "In our tests of HSE06 on 19 crystals without moments, the electronic permittivity was typically 2% from the measured one, and at worst 35% too low."}, "notes": ["Those differ slightly, which adds to the error of any difference between the runs, and can by itself fail a check.", "The indices and the reflectance, at normal incidence, hold well below the gap and above the vibrations, and the polarisability is by Clausius and Mossotti's relation. A single permittivity is a mean over directions, and the single index and the reflectance follow from the mean electronic permittivity. The principal indices are listed lowest first, and the birefringence is their spread.", "Tensors have x along a and y in the plane of a and b, and a Born tensor is that of the atom at its site's listed position, with a row for each direction of the field.", "The structure's stability wasn't tested in HSE06.", "The remaining notes are on the crystal's structure and ground state.", "r²SCAN puts Cu's and Ag's filled d levels too high, so such a compound's gap is typically 0.6 to 1.1 eV too narrow, and can close."], "caution": "Some of these results are doubtful; see the notes after them.", "structure": {"cell": {"a": 5.032, "b": 5.237, "c": 9.355}, "sites": [["Cu", "4c", 0, 0.25, 0.1079], ["B", "4c", 0, 0.25, 0.6181], ["Se", "4a", 0.2905, 0, 0.25], ["S", "4b", 0.25, 0.5593, 0]], "relaxed_in": "r²SCAN", "starting_structure": "a calculated one from the Open Quantum Materials Database"}, "values": {"electronic_permittivity": 7.4, "refractive_index": 2.72, "principal_refractive_indices": [2.695, 2.712, 2.751], "birefringence": 0.055, "reflectance_below_the_gap": 0.214, "electronic_polarisability_Å3_per_formula_unit": 10.0, "electronic_permittivity_tensor": [[7.27, 0, 0], [0, 7.57, 0], [0, 0, 7.36]], "born_charges_e": [{"site": "Cu", "mean": 0.68, "tensor": [[0.79, 0.02, 0], [-0.17, 0.71, 0], [0, 0, 0.55]]}, {"site": "B", "mean": 1.71, "tensor": [[1.56, 0.18, 0], [0.01, 1.68, 0], [0, 0, 1.89]]}, {"site": "Se", "mean": -1.04, "tensor": [[-0.77, 0, 0], [0, -1.23, -0.42], [0, -0.39, -1.13]]}, {"site": "S", "mean": -1.35, "tensor": [[-1.59, 0, -0.54], [0, -1.17, 0], [-0.47, 0, -1.31]]}]}, "ground_state": {"method": "r²SCAN", "program": "dft", "energy_above_hull_meV_per_atom": 37, "magnetic_order": "none"}, "notes_on_the_results": {"notes": ["The field's k-mesh was a little too coarse. So HSE06's response is corrected by two thirds of the change that r²SCAN shows from that mesh to a converged one, since HSE06's electronic permittivity changed by about that share in our tests. Uncorrected, the mean electronic permittivity is 7.31."]}, "run_times": {"this_property": ["HSE06 single point (8 atoms, 32 k-points): 12 s on 16 vCPUs (AMD EPYC).", "HSE06 DFPT permittivity and Born charges with their ground state, 2 runs (8 atoms): 5.9 min (32 k-points) and 16 min (128 k-points) on 16 vCPUs (AMD EPYC).", "r²SCAN DFPT permittivity and Born charges with their ground state (8 atoms, 128 k-points): 73 s on 16 vCPUs (AMD EPYC).", "r²SCAN DFPT permittivity and Born charges with their ground state (8 atoms, 128 k-points, further k-points of its own for the field's response): 19 s on 16 vCPUs (AMD EPYC).", "Together these used 6.3 vCPU-hours."]}}